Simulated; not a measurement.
{"series": "Binding of F⁻, to give M(III) with 5 × fluoride, at a net charge of −2", "what_changes": "the element M", "about": "These values are gathered from the members' own records, and the series may have further members that aren't given here. A pair of members is compared in the methods that have both. The methods disagree on it if two put it in opposite orders, each by more than any stated margin, and it's otherwise too close to tell if one is within that margin. Signs are counted likewise. A percentage is null where the mean size is within the margin. Agreement between methods doesn't show that they're right.", "quantities": [{"quantity": "log₁₀ K of binding, with 12 outer waters", "methods_and_checks": ["Single points in def2-TZVPD and SMD water, with any CCSD(T) in a local approximation (DLPNO) and near its basis limit, on B3LYP-D4's structures and vibrations of the lowest forms that a learned potential proposed, at 25 °C. Any CCSD(T) has ωB97M-V's outer waters. All methods share their arrangements, which scatter by about 6 kJ/mol a solute, so small differences between members may be chance. Against 553 binding constants that were measured, or follow from measured constants, ωB97M-V's values with 12 outer waters were 2.5 powers of ten off on average (50% of their mean size), with a mean error of +1.8. The other methods' average misses were: PBE0-D3(BJ) 3.3, r²SCAN-D4 2.9, CCSD(T) 2.5 (on 131). Between like-charged cases that differ only in the ion or the ligand, the 2741 changes were off by 67% of their measured mean size, and 92% of the 1754 of a power of ten or more had the right sign. Within one oxidation state, the 2708 changes were off by 67% of their measured mean size, and 92% of the 1736 of a power of ten or more had the right sign. The check of ωB97M-V, whose marks were 2 powers of ten, 50% and 85%, was missed."], "members": [{"member": "Al", "note": "[AlF₄(H₂O)₂]⁻ + F⁻ ⇌ [AlF₅(H₂O)]²⁻ + H₂O.", "ωB97M-V": -0.5, "PBE0-D3(BJ)": -1.0, "r²SCAN-D4": -1.0, "CCSD(T)": 0.1}, {"member": "Sc", "note": "[ScF₄(H₂O)₂]⁻ + F⁻ ⇌ [ScF₅(H₂O)]²⁻ + H₂O.", "ωB97M-V": 2.6, "PBE0-D3(BJ)": 1.7, "r²SCAN-D4": 2.1, "CCSD(T)": 3.5}, {"member": "Ti", "note": "[TiF₄(H₂O)₂]⁻ + F⁻ ⇌ [TiF₅(H₂O)]²⁻ + H₂O.", "ωB97M-V": -1.4, "PBE0-D3(BJ)": -1.9, "r²SCAN-D4": -2.1}, {"member": "V", "note": "[VF₄(H₂O)₂]⁻ + F⁻ ⇌ [VF₅(H₂O)]²⁻ + H₂O.", "ωB97M-V": 1.3, "PBE0-D3(BJ)": 0.4, "r²SCAN-D4": 1.6}, {"member": "Cr", "note": "[CrF₄(H₂O)₂]⁻ + F⁻ ⇌ [CrF₅(H₂O)]²⁻ + H₂O.", "ωB97M-V": -1.5, "PBE0-D3(BJ)": -2.3, "r²SCAN-D4": -2.0}, {"member": "Mn", "note": "[MnF₄(H₂O)₂]⁻ + F⁻ ⇌ [MnF₅(H₂O)]²⁻ + H₂O.", "ωB97M-V": -0.6, "PBE0-D3(BJ)": -0.9, "r²SCAN-D4": -0.9}, {"member": "Fe", "note": "[FeF₄(H₂O)₂]⁻ + F⁻ ⇌ [FeF₅(H₂O)]²⁻ + H₂O.", "ωB97M-V": -0.2, "PBE0-D3(BJ)": -1.4, "r²SCAN-D4": -0.9}, {"member": "Co", "note": "[CoF₄(H₂O)₂]⁻ + F⁻ ⇌ [CoF₅(H₂O)]²⁻ + H₂O. Its record lists a doubt.", "ωB97M-V": -1.5, "PBE0-D3(BJ)": -2.8, "r²SCAN-D4": -2.9, "CCSD(T)": -1.2}, {"member": "Ga", "note": "[GaF₄(H₂O)₂]⁻ + F⁻ ⇌ [GaF₅(H₂O)]²⁻ + H₂O.", "ωB97M-V": -2.1, "PBE0-D3(BJ)": -3.0, "r²SCAN-D4": -2.7}, {"member": "Y", "note": "[YF₄(H₂O)₃]⁻ + F⁻ ⇌ [YF₅(H₂O)]²⁻ + 2 H₂O.", "ωB97M-V": -2.4, "PBE0-D3(BJ)": -1.1, "r²SCAN-D4": -3.2, "CCSD(T)": -0.7}, {"member": "Mo", "note": "[MoF₄(H₂O)₂]⁻ + F⁻ ⇌ [MoF₅(H₂O)]²⁻ + H₂O.", "ωB97M-V": -2.1, "PBE0-D3(BJ)": -2.6, "r²SCAN-D4": -3.0}, {"member": "Ru", "note": "[RuF₄(H₂O)₂]⁻ + F⁻ ⇌ [RuF₅(H₂O)]²⁻ + H₂O.", "ωB97M-V": -3.8, "PBE0-D3(BJ)": -5.2, "r²SCAN-D4": -4.8}, {"member": "In", "note": "[InF₄(H₂O)₂]⁻ + F⁻ ⇌ [InF₅(H₂O)]²⁻ + H₂O.", "ωB97M-V": -0.3, "PBE0-D3(BJ)": -0.8, "r²SCAN-D4": -1.4, "CCSD(T)": 0.6}, {"member": "Sb", "note": "[SbF₄(H₂O)]⁻ + F⁻ ⇌ [SbF₅]²⁻ + H₂O.", "ωB97M-V": -3.5, "PBE0-D3(BJ)": -3.8, "r²SCAN-D4": -4.0, "CCSD(T)": -3.5}, {"member": "La", "note": "[LaF₄(H₂O)₃]⁻ + F⁻ ⇌ [LaF₅(H₂O)]²⁻ + 2 H₂O.", "ωB97M-V": -5.0, "PBE0-D3(BJ)": -3.3, "r²SCAN-D4": -5.6}, {"member": "Ce", "note": "[CeF₄(H₂O)₃]⁻ + F⁻ ⇌ [CeF₅(H₂O)]²⁻ + 2 H₂O.", "ωB97M-V": -2.4, "PBE0-D3(BJ)": -1.3, "r²SCAN-D4": -2.8}, {"member": "Bi", "note": "[BiF₄(H₂O)]⁻ + F⁻ ⇌ [BiF₅]²⁻ + H₂O.", "ωB97M-V": 0.1, "PBE0-D3(BJ)": -0.4, "r²SCAN-D4": -0.6, "CCSD(T)": 0.5}], "agreement": {"margin": 0.5, "all methods": {"on_each_member's_sign": {"agree": 12, "disagree": 1, "too_close_to_tell": 4}, "on_each_pair's_order": {"agree": 93, "disagree": 7, "too_close_to_tell": 36}}, "PBE0-D3(BJ) against ωB97M-V": {"on_each_member's_sign": {"agree": 12, "disagree": 0, "too_close_to_tell": 5}, "on_each_pair's_order": {"agree": 95, "disagree": 7, "too_close_to_tell": 34}, "mean_difference": -0.376, "mean_absolute_difference_as_percent_of_the_mean_size": 46.6, "mean_absolute_difference_in_changes_between_members_as_percent_of_their_mean_size": 44.0}, "r²SCAN-D4 against ωB97M-V": {"on_each_member's_sign": {"agree": 13, "disagree": 0, "too_close_to_tell": 4}, "on_each_pair's_order": {"agree": 111, "disagree": 0, "too_close_to_tell": 25}, "mean_difference": -0.641, "mean_absolute_difference_as_percent_of_the_mean_size": 36.7, "mean_absolute_difference_in_changes_between_members_as_percent_of_their_mean_size": 18.6}, "CCSD(T) against ωB97M-V": {"on_each_member's_sign": {"agree": 4, "disagree": 0, "too_close_to_tell": 3}, "on_each_pair's_order": {"agree": 17, "disagree": 0, "too_close_to_tell": 4}, "mean_difference": 0.686, "mean_absolute_difference_as_percent_of_the_mean_size": 44.0, "mean_absolute_difference_in_changes_between_members_as_percent_of_their_mean_size": 27.8}}}, {"quantity": "log₁₀ K of binding, with no outer waters", "methods_and_checks": ["Single points in def2-TZVPD and SMD water, with any CCSD(T) in a local approximation (DLPNO) and near its basis limit, on B3LYP-D4's structures and vibrations of the lowest forms that a learned potential proposed, at 25 °C. Each species' form was chosen by ωB97M-V, allowing for outer waters, and so needn't be its lowest without them, or in another method. Against 553 binding constants that were measured, or follow from measured constants, ωB97M-V's values with no outer waters were 9.3 powers of ten off on average (185% of their mean size), with a mean error of +9.3. The other methods' average misses were: PBE0-D3(BJ) 10.0, r²SCAN-D4 10.1, LC-ωPBE-D3(BJ) 10.4, CCSD(T) 9.1 (on 188). Between like-charged cases that differ only in the ion or the ligand, the 2741 changes were off by 121% of their measured mean size, and 93% of the 1754 of a power of ten or more had the right sign. Within one oxidation state, the 2708 changes were off by 120% of their measured mean size, and 93% of the 1736 of a power of ten or more had the right sign. The check of ωB97M-V, whose marks were 2 powers of ten, 50% and 85%, was missed."], "members": [{"member": "Al", "note": "[AlF₄(H₂O)₂]⁻ + F⁻ ⇌ [AlF₅(H₂O)]²⁻ + H₂O.", "ωB97M-V": 10.4, "PBE0-D3(BJ)": 10.2, "r²SCAN-D4": 11.0, "LC-ωPBE-D3(BJ)": 9.8, "CCSD(T)": 11.0}, {"member": "Sc", "note": "[ScF₄(H₂O)₂]⁻ + F⁻ ⇌ [ScF₅(H₂O)]²⁻ + H₂O.", "ωB97M-V": 10.6, "PBE0-D3(BJ)": 10.2, "r²SCAN-D4": 11.1, "LC-ωPBE-D3(BJ)": 9.9, "CCSD(T)": 11.5}, {"member": "Ti", "note": "[TiF₄(H₂O)₂]⁻ + F⁻ ⇌ [TiF₅(H₂O)]²⁻ + H₂O.", "ωB97M-V": 9.2, "PBE0-D3(BJ)": 8.7, "r²SCAN-D4": 9.5, "LC-ωPBE-D3(BJ)": 8.5}, {"member": "V", "note": "[VF₄(H₂O)₂]⁻ + F⁻ ⇌ [VF₅(H₂O)]²⁻ + H₂O.", "ωB97M-V": 9.1, "PBE0-D3(BJ)": 8.8, "r²SCAN-D4": 10.0, "LC-ωPBE-D3(BJ)": 8.7}, {"member": "Cr", "note": "[CrF₄(H₂O)₂]⁻ + F⁻ ⇌ [CrF₅(H₂O)]²⁻ + H₂O.", "ωB97M-V": 9.9, "PBE0-D3(BJ)": 9.6, "r²SCAN-D4": 10.5, "LC-ωPBE-D3(BJ)": 9.1}, {"member": "Mn", "note": "[MnF₄(H₂O)₂]⁻ + F⁻ ⇌ [MnF₅]²⁻ + 2 H₂O.", "ωB97M-V": 8.5, "PBE0-D3(BJ)": 9.2, "r²SCAN-D4": 9.3, "LC-ωPBE-D3(BJ)": 8.9}, {"member": "Fe", "note": "[FeF₄(H₂O)₂]⁻ + F⁻ ⇌ [FeF₅(H₂O)]²⁻ + H₂O.", "ωB97M-V": 9.7, "PBE0-D3(BJ)": 9.3, "r²SCAN-D4": 10.0, "LC-ωPBE-D3(BJ)": 8.8}, {"member": "Co", "note": "[CoF₄(H₂O)₂]⁻ + F⁻ ⇌ [CoF₅(H₂O)]²⁻ + H₂O. Its record lists a doubt.", "ωB97M-V": 8.4, "PBE0-D3(BJ)": 8.0, "r²SCAN-D4": 8.7, "LC-ωPBE-D3(BJ)": 7.4, "CCSD(T)": 8.7}, {"member": "Ga", "note": "[GaF₄(H₂O)₂]⁻ + F⁻ ⇌ [GaF₅]²⁻ + 2 H₂O.", "ωB97M-V": 12.3, "PBE0-D3(BJ)": 13.3, "r²SCAN-D4": 12.6, "LC-ωPBE-D3(BJ)": 13.0, "CCSD(T)": 14.1}, {"member": "Y", "note": "[YF₄(H₂O)₃]⁻ + F⁻ ⇌ [YF₅(H₂O)]²⁻ + 2 H₂O.", "ωB97M-V": 12.8, "PBE0-D3(BJ)": 13.1, "r²SCAN-D4": 12.6, "LC-ωPBE-D3(BJ)": 13.4, "CCSD(T)": 14.5}, {"member": "Mo", "note": "[MoF₄(H₂O)₂]⁻ + F⁻ ⇌ [MoF₅(H₂O)]²⁻ + H₂O.", "ωB97M-V": 10.9, "PBE0-D3(BJ)": 10.5, "r²SCAN-D4": 11.6, "LC-ωPBE-D3(BJ)": 10.2}, {"member": "Ru", "note": "[RuF₄(H₂O)₂]⁻ + F⁻ ⇌ [RuF₅(H₂O)]²⁻ + H₂O.", "ωB97M-V": 7.2, "PBE0-D3(BJ)": 6.8, "r²SCAN-D4": 7.8, "LC-ωPBE-D3(BJ)": 6.6}, {"member": "In", "note": "[InF₄(H₂O)₂]⁻ + F⁻ ⇌ [InF₅(H₂O)]²⁻ + H₂O.", "ωB97M-V": 10.6, "PBE0-D3(BJ)": 10.4, "r²SCAN-D4": 11.4, "LC-ωPBE-D3(BJ)": 10.1, "CCSD(T)": 11.5}, {"member": "Sb", "note": "[SbF₄(H₂O)]⁻ + F⁻ ⇌ [SbF₅]²⁻ + H₂O.", "ωB97M-V": 8.5, "PBE0-D3(BJ)": 8.4, "r²SCAN-D4": 9.7, "LC-ωPBE-D3(BJ)": 7.9, "CCSD(T)": 8.4}, {"member": "La", "note": "[LaF₄(H₂O)₃]⁻ + F⁻ ⇌ [LaF₅]²⁻ + 3 H₂O.", "ωB97M-V": 11.0, "PBE0-D3(BJ)": 11.3, "r²SCAN-D4": 10.1, "LC-ωPBE-D3(BJ)": 12.0}, {"member": "Ce", "note": "[CeF₄(H₂O)₃]⁻ + F⁻ ⇌ [CeF₅]²⁻ + 3 H₂O.", "ωB97M-V": 11.6, "PBE0-D3(BJ)": 12.4, "r²SCAN-D4": 11.4, "LC-ωPBE-D3(BJ)": 13.0}, {"member": "Bi", "note": "[BiF₄(H₂O)]⁻ + F⁻ ⇌ [BiF₅]²⁻ + H₂O.", "ωB97M-V": 8.6, "PBE0-D3(BJ)": 8.5, "r²SCAN-D4": 9.6, "LC-ωPBE-D3(BJ)": 8.0, "CCSD(T)": 9.0}], "agreement": {"margin": 0.5, "all methods": {"on_each_member's_sign": {"agree": 17, "disagree": 0}, "on_each_pair's_order": {"agree": 92, "disagree": 4, "too_close_to_tell": 40}}, "PBE0-D3(BJ) against ωB97M-V": {"on_each_member's_sign": {"agree": 17, "disagree": 0}, "on_each_pair's_order": {"agree": 107, "disagree": 0, "too_close_to_tell": 29}, "mean_difference": -0.0353, "mean_absolute_difference_as_percent_of_the_mean_size": 4.0, "mean_absolute_difference_in_changes_between_members_as_percent_of_their_mean_size": 28.8}, "r²SCAN-D4 against ωB97M-V": {"on_each_member's_sign": {"agree": 17, "disagree": 0}, "on_each_pair's_order": {"agree": 97, "disagree": 1, "too_close_to_tell": 38}, "mean_difference": 0.447, "mean_absolute_difference_as_percent_of_the_mean_size": 6.0, "mean_absolute_difference_in_changes_between_members_as_percent_of_their_mean_size": 31.7}, "LC-ωPBE-D3(BJ) against ωB97M-V": {"on_each_member's_sign": {"agree": 17, "disagree": 0}, "on_each_pair's_order": {"agree": 106, "disagree": 0, "too_close_to_tell": 30}, "mean_difference": -0.235, "mean_absolute_difference_as_percent_of_the_mean_size": 7.2, "mean_absolute_difference_in_changes_between_members_as_percent_of_their_mean_size": 44.4}, "CCSD(T) against ωB97M-V": {"on_each_member's_sign": {"agree": 8, "disagree": 0}, "on_each_pair's_order": {"agree": 21, "disagree": 0, "too_close_to_tell": 7}, "mean_difference": 0.812, "mean_absolute_difference_as_percent_of_the_mean_size": 8.2, "mean_absolute_difference_in_changes_between_members_as_percent_of_their_mean_size": 39.5}}}, {"quantity": "the product's shortest bond from the centre to that ligand, in Å", "methods_and_checks": ["B3LYP-D4 in C-PCM water, with no outer waters. Each species' form was chosen by ωB97M-V, allowing for outer waters, and so needn't be its lowest without them, or in another method."], "members": [{"member": "Al", "note": "In [AlF₅(H₂O)]²⁻.", "B3LYP-D4": 1.794}, {"member": "Sc", "note": "In [ScF₅(H₂O)]²⁻.", "B3LYP-D4": 1.982}, {"member": "Ti", "note": "In [TiF₅(H₂O)]²⁻.", "B3LYP-D4": 1.926}, {"member": "V", "note": "In [VF₅(H₂O)]²⁻.", "B3LYP-D4": 1.93}, {"member": "Cr", "note": "In [CrF₅(H₂O)]²⁻.", "B3LYP-D4": 1.896}, {"member": "Mn", "note": "In [MnF₅]²⁻.", "B3LYP-D4": 1.864}, {"member": "Fe", "note": "In [FeF₅(H₂O)]²⁻.", "B3LYP-D4": 1.916}, {"member": "Co", "note": "In [CoF₅(H₂O)]²⁻.", "B3LYP-D4": 1.849}, {"member": "Ga", "note": "In [GaF₅]²⁻.", "B3LYP-D4": 1.863}, {"member": "Y", "note": "In [YF₅(H₂O)]²⁻.", "B3LYP-D4": 2.149}, {"member": "Mo", "note": "In [MoF₅(H₂O)]²⁻.", "B3LYP-D4": 2.039}, {"member": "Ru", "note": "In [RuF₅(H₂O)]²⁻.", "B3LYP-D4": 1.999}, {"member": "In", "note": "In [InF₅(H₂O)]²⁻.", "B3LYP-D4": 2.093}, {"member": "Sb", "note": "In [SbF₅]²⁻.", "B3LYP-D4": 2.015}, {"member": "La", "note": "In [LaF₅]²⁻.", "B3LYP-D4": 2.338}, {"member": "Ce", "note": "In [CeF₅]²⁻.", "B3LYP-D4": 2.271}, {"member": "Bi", "note": "In [BiF₅]²⁻.", "B3LYP-D4": 2.136}]}]}